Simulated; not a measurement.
{"material": "amorphous In₆₄Sn₁₈Zn₁₃Si₅ oxide", "nominal_atomic_percent": {"In": 25.1, "O": 60.78, "Si": 1.96, "Sn": 7.06, "Zn": 5.1}, "how_its_cells_were_made": "The learned potential PET-MAD-S 1.6 cooled 6 melts of about 100 atoms (starting temperature 2900 to 3600 K) at 63 to 240 K/ps, with its pressure corrected to DFT's, to 45% of their starting temperature, and then to 300 K in a few ps. VASP, in r²SCAN+rVV10 without spin, then relaxed each glass's atoms and volume at 0 K. Springs kept the hot anions from pairing. So fast a quench leaves more disorder than a real glass has, and the composition may really crystallise or unmix.", "cell": "Number 6 of 6. One cell's values scatter about the glass's.", "atoms_in_the_cell": {"In": 26, "O": 62, "Si": 2, "Sn": 7, "Zn": 5}, "structure": {"method": "A learned potential's quench, last relaxed in r²SCAN+rVV10 by our DFT code.", "cubic_cell_side_angstrom": 10.898, "positions_angstrom": {"In": [[7.25, 6.71, 9.78], [5.45, 7.6, 4.0], [8.48, 8.07, 2.3], [2.68, 8.82, 5.45], [7.48, 9.93, 8.53], [10.9, 3.26, 10.58], [8.35, 1.15, 3.4], [1.36, 0.09, 10.34], [5.28, 2.77, 3.72], [4.5, 0.59, 8.57], [10.02, 5.22, 7.69], [3.29, 2.64, 0.7], [7.81, 5.04, 3.79], [0.07, 9.67, 3.69], [10.36, 2.95, 5.29], [5.29, 5.68, 1.25], [10.75, 7.7, 10.86], [6.24, 0.08, 0.86], [2.21, 6.89, 2.19], [2.37, 6.1, 9.79], [5.42, 10.69, 5.44], [4.92, 4.02, 9.07], [4.98, 7.85, 7.39], [10.62, 4.68, 2.29], [0.39, 8.33, 7.73], [7.64, 1.9, 6.66]], "O": [[8.12, 5.56, 8.31], [0.1, 3.68, 8.62], [0.76, 1.77, 6.62], [2.85, 4.58, 8.24], [4.14, 6.55, 2.71], [8.67, 3.77, 6.39], [8.24, 10.77, 10.29], [4.08, 9.76, 6.85], [10.21, 0.52, 2.68], [3.49, 3.55, 2.75], [6.68, 1.36, 4.64], [3.66, 4.76, 0.01], [5.72, 10.09, 9.83], [0.8, 9.7, 6.18], [2.44, 7.86, 0.35], [9.77, 6.13, 3.57], [0.23, 9.39, 9.58], [1.33, 7.9, 3.85], [4.77, 2.17, 10.08], [9.33, 4.33, 0.66], [3.55, 7.61, 8.89], [6.23, 3.16, 7.62], [6.57, 8.92, 5.32], [2.22, 0.73, 1.34], [10.43, 8.94, 1.67], [9.13, 9.4, 7.29], [1.35, 2.65, 4.11], [4.53, 9.7, 1.37], [0.36, 4.69, 6.02], [5.56, 7.36, 10.87], [6.95, 8.0, 8.03], [9.12, 0.99, 8.08], [1.75, 7.07, 6.42], [7.68, 10.05, 2.14], [7.43, 6.38, 5.51], [6.34, 0.35, 7.34], [6.46, 4.08, 2.2], [5.27, 5.68, 7.7], [9.99, 7.05, 6.45], [1.03, 3.23, 1.43], [9.2, 8.75, 4.25], [6.45, 4.79, 10.5], [0.39, 6.61, 9.03], [4.25, 9.39, 4.01], [7.64, 1.64, 1.44], [4.87, 1.39, 1.96], [1.87, 10.7, 3.92], [6.94, 6.75, 2.74], [1.88, 2.15, 9.86], [4.02, 1.15, 4.48], [3.22, 4.05, 5.33], [9.24, 3.38, 3.47], [3.33, 1.72, 7.27], [4.2, 7.14, 5.59], [8.21, 2.58, 9.81], [3.12, 10.32, 9.63], [9.27, 1.11, 5.35], [0.74, 6.02, 0.93], [10.35, 1.18, 10.58], [1.53, 5.23, 3.56], [6.25, 4.2, 4.9], [8.66, 7.49, 0.19]], "Si": [[2.44, 3.89, 3.96], [8.98, 1.2, 9.66]], "Sn": [[4.13, 8.77, 10.5], [0.4, 6.42, 4.99], [6.88, 4.86, 6.77], [7.55, 3.43, 0.6], [8.3, 8.14, 5.96], [1.84, 2.86, 7.94], [3.57, 10.86, 2.74]], "Zn": [[3.31, 5.58, 6.48], [9.37, 10.54, 1.07], [10.34, 0.13, 6.7], [0.86, 1.59, 2.51], [2.35, 1.23, 5.49]]}}, "density": {"method": "The volume that VASP's r²SCAN+rVV10 gave after the learned potential's quench.", "known_error": "It was 4% from the measured density (root mean square) in 45 oxide glasses and dense films.", "g_per_cm3": 6.66}, "thermal_conductivity": {"method": "Calculated by the harmonic theory of Allen and Feldman, in r²SCAN+rVV10 without spin, by our plane-wave PAW DFT code. That relaxed the cell's atoms again at its volume, to 0.003 eV/Å, and found its force constants by perturbation theory, at 500 eV and Γ. They were interpolated to 4×4×4 wavevectors, with the long-ranged forces of the Born charges. A mode's diffusivity sums its couplings to the others by the heat flux, and we gave that sum's delta function a Gaussian's standard deviation of 1 meV, which is four spacings of the lower half of the modes. The modes have Bose–Einstein statistics, and the structure is frozen at every temperature. Anharmonicity, the long free paths of sound waves, any electrons' heat and a film's interfaces are left out.", "known_error": "It usually reads low, and it failed its check on films. For about 55 bulk oxide glasses at room temperature, it gave a median 0.8 of the measured value, and 0.65 to 1.1 for eight in ten. About a quarter of those were measured as diffusivities, which we multiplied by our own heat capacities. For 19 oxide and nitride films the median was 0.8 too, but that range was 0.5 to 1.6, and it predicted the changes between one laboratory's films no better than assuming none. In–Zn and In–Ga–Zn oxides read 0.45 to 0.75, and no oxide of Hf or Zr could be checked. Other temperatures are nearly unchecked, and the cold values can be much lower still, as Si₃N₄'s was at 100 K.", "at_300_k_w_per_m_k": 0.834, "along_x_y_and_z_at_300_k_w_per_m_k": [0.827, 0.824, 0.851], "by_temperature_w_per_m_k": {"100 K": 0.458, "150 K": 0.608, "200 K": 0.713, "250 K": 0.785, "300 K": 0.834, "400 K": 0.893, "500 K": 0.925, "600 K": 0.944}}, "dielectric_response": {"method": "Perturbation theory in r²SCAN+rVV10 by our DFT code, on a shifted 2×2×2 mesh, with the ions' part from the harmonic modes at Γ. One soft mode can dominate that part in a cell.", "known_error": "These weren't themselves checked against measurements. In 356 oxide cells both constants were a median 2% above those of a method in VASP, whose static constant erred by about 25% against measured oxides. That one was 1.6 to 1.8 times too high for five of nine films with much La or Zr, and only 0.4 to 0.6 of the four highest measured constants, those of Nb₂O₅, SrTa₂O₆, LaLuO₃ and a bismuth borate.", "electronic_dielectric_constant": 4.31, "static_dielectric_constant": 15.4, "mean_born_charges_e": {"In": 3.3, "O": -2.12, "Si": 3.22, "Sn": 3.98, "Zn": 2.26}}, "notes_on_the_results": {"remarks": ["1 of the 6 melts showed Bragg peaks at first, and ended amorphous only when cooled again, faster."]}, "run_times": ["r²SCAN+rVV10 relaxation, perturbation theory with a field and Allen–Feldman sums in our DFT code (102 atoms): 774 s on 16 vCPUs (AMD EPYC)."]}